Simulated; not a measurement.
{"formula": "V3NiAl", "space_group": "P2_1/m", "property": "orbital make-up of the electronic states", "method": {"name": "r²SCAN, with Löwdin's projections of the states", "program": "our DFT code", "known_error": "In our tests on 61 crystals, our DFT code and VASP agreed within 0.05 eV on a centre and 1 point on a share nine times in ten, but another choice of orbitals often changes a share by 10 to 60% of itself, and typically moves a centre by 0.1 eV, or by 0.3 for an early metal's d and 0.7 for a metal's p."}, "notes": ["Our DFT code projects the states on free atoms' orbitals, made orthogonal by Löwdin's method, and our own script averages over energy, so counts and shares are approximate.", "A shell's centre is the mean energy of the middle 80% of its filled states, over all its element's atoms, and its marks are the means around their 10% and 90% points. Its count includes its share of the bonds, so a formally empty shell has one too.", "Energies are from the Fermi level, and states are counted down to −12 eV, or −17 for V 3d and Al 3p. A shell may have gaps between its marks, so its centre is a mean and needn't be a level. Weight in a distant band can pull a mark far out, and the centre too.", "Densities of states are of both spins, and are converged to about 5%, except beside narrow peaks and in dips. Those at the Fermi level are averaged over about 0.1 eV, so beside a steep edge they take in its tail.", "The rest of the states lies in shells that aren't named, such as most elements' outer s, or in no orbital, as between the atoms. Most metals' empty p shells aren't projected on, so their neighbours' counts and shares take in part of that weight.", "The remaining notes are on the crystal's structure and ground state.", "r²SCAN can give a metal moments that are too large, or that the real one lacks, and can choose the wrong order."], "values": {"filled_shells": {"V 3d": {"electrons_per_atom": 4.0, "centre_eV": -1.74, "lower_mark_eV": -3.7, "upper_mark_eV": -0.5}, "Ni 3d": {"electrons_per_atom": 8.8, "centre_eV": -2.52, "lower_mark_eV": -3.6, "upper_mark_eV": -1.0}, "Al 3p": {"electrons_per_atom": 2.7, "centre_eV": -3.19, "lower_mark_eV": -5.5, "upper_mark_eV": -0.9}}, "states_at_the_fermi_level_per_eV_per_atom": 0.49, "mean_states_per_eV_per_atom_in_ranges_from_the_fermi_level": {"−1.5 to 0 eV": 1.09, "−0.3 to 0 eV": 0.5, "0 to 0.3 eV": 0.67, "0 to 1.5 eV": 0.84}, "shares_at_the_fermi_level_percent": {"V 3d": 70, "Ni 3d": 17, "Al 3p": 5, "the rest": 8}, "states_at_the_fermi_level_per_eV_per_atom_of_its_element": {"V 3d": 0.57, "Ni 3d": 0.42, "Al 3p": 0.13}}, "structure": {"cell": {"a": 5.008, "b": 4.135, "c": 6.471, "beta": 103.56}, "sites": [["V", "2e", 0.0549, 0.25, 0.3464], ["V", "2e", 0.6587, 0.25, 0.5456], ["V", "2e", 0.8455, 0.25, 0.9555], ["Ni", "2e", 0.4501, 0.25, 0.1536], ["Al", "2e", 0.2682, 0.25, 0.765]], "relaxed_in": "r²SCAN", "starting_structure": "a calculated one from the Alexandria database"}, "ground_state": {"method": "r²SCAN", "program": "our DFT code", "energy_above_hull_meV_per_atom": 54, "magnetic_order": "antiferromagnetic"}, "notes_on_the_results": {"notes": ["Within 1.5 eV of the Fermi level the density of states, per eV and atom and averaged over about 0.1 eV, is highest (1.51) at −0.95 eV. Within 1.5 eV of the Fermi level it is lowest (0.42) at −0.10 eV."]}, "run_times": {"this_property": ["Our DFT code, r²SCAN single point with density of states (20 atoms, 180 k-points, 1,280-point k-mesh for the density of states, spin-polarised): 2.0 min on 16 vCPUs (AMD EPYC)."]}}